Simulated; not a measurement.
{"material": "amorphous Hf₉₀Ti₁₀ oxide", "family": "optical oxide films and glasses", "design": {"base": "Hf", "second": "Ti", "second_percent": 10, "third": null, "third_percent": 0, "fourth": null, "fourth_percent": 0}, "nominal_atomic_percent": {"Hf": 30.0, "O": 66.67, "Ti": 3.33}, "method": "One cell of this glass, which learned potentials quenched from the melt and DFT then relaxed. One cell's values scatter about the glass's. Springs kept the hot anions from pairing. So fast a quench leaves more disorder than a real glass has, and the composition may really crystallise or unmix. VASP then calculated the cells in r²SCAN+rVV10 at one k-point, without spin. A cell counts as relaxed if no force is over 0.15 eV/Å. A learned potential proposes how the ions follow a strain or a field, and directions in which it slides are pinned. That can leave one cell's modulus a fifth too high. The moduli are Voigt's averages, an upper bound. Neighbours are counted within 1.32 times the cation's usual distance to its three nearest anions, and their means are over the cations. The mean bond length averages each kind of bond's median. The formation energy is from the elements' crystals and molecules, whose runs had their own cutoff and k-meshes, with no correction. The electrons' responses are plain r²SCAN's. The spectrum is of independent electrons on a finer mesh, with the empty bands raised by HSE06's shift. Tauc's line is fitted where α is 30,000 to 200,000 per cm, and no gap is given where it ends well below the cells' lowest transitions. The index is at 633 nm, from ε∞ in a finite field, with that spectrum's dispersion.", "check_against_measurements": {"summary": "Against measurements on dense films and bulk glasses of oxides and oxynitrides, this method's mean error, and its root-mean-square error in a change, were: density 1% low and 5% (45 cases); Young's modulus 18% low and 21% (29 cases); index 1% high and 3% (34 cases); dielectric constant κ 3% low and 37% (76 cases); Tauc gap 13% low and 23% (31 cases, and 1 with no value). Over amorphous materials of all sorts, they were 1% high and 2% for 50 bond lengths, and 1% high and 13% for 53 coordination numbers. No formation energy or thermal conductivity was compared.", "properties": {"density": {"bar": "met", "least_change_taken_as_resolved": "12%"}, "Young's modulus": {"bar": "missed, with an error in a change of 21% (23% among films), against a bar of 11% and 64% for predicting no change", "least_change_taken_as_resolved": "26%"}, "refractive index": {"bar": "missed, with an error in a change of 4.1% among films, against a bar of 3.5% and 19% for predicting no change", "least_change_taken_as_resolved": "7%"}, "dielectric constant κ": {"bar": "missed, with an error in a change of 37% (45% among films), against a bar of 15% and 90% for predicting no change", "least_change_taken_as_resolved": "57%"}, "Tauc gap": {"bar": "missed, with an error in a change of 23%, against a bar of 9% and 39% for predicting no change", "least_change_taken_as_resolved": "26%"}, "mean bond length": {"bar": "missed, with an error in a change of 2.7% among films, against a bar of 2% and 22% for predicting no change", "least_change_taken_as_resolved": "4%"}, "mean coordination number": {"bar": "missed, with an error in a change of 13% (15% among films), against a bar of 10% and 69% for predicting no change", "least_change_taken_as_resolved": "17%"}}}, "atoms_in_the_cell": {"Hf": 30, "O": 66, "Ti": 3}, "density_g_per_cm3": 8.795, "youngs_modulus_gpa": 154.694, "mean_coordination": 6.152, "mean_bond_length_angstrom": 2.082, "formation_energy_ev_per_atom": -3.701, "static_dielectric_constant": 18.067, "refractive_index": 2.087, "tauc_gap_ev": 4.475, "bulk_modulus_gpa": 123.761, "shear_modulus_gpa": 59.881, "electronic_dielectric_constant": 4.226, "hse06_gap_between_levels_at_gamma_ev": 4.875, "failures": [], "structure_from_the_learned_potential": {"cubic_cell_side_angstrom": 10.768, "positions_angstrom": {"Hf": [[5.07, 9.951, 8.939], [7.404, 7.087, 3.815], [6.321, 5.099, 9.885], [2.615, 3.984, 2.279], [5.282, 7.631, 0.858], [9.262, 9.809, 4.562], [2.569, 4.029, 9.658], [7.914, 8.626, 9.702], [2.18, 7.104, 1.202], [9.992, 3.719, 8.933], [9.326, 1.622, 0.58], [6.031, 10.205, 5.312], [9.892, 4.55, 2.061], [8.218, 2.063, 4.033], [5.402, 7.234, 6.937], [7.114, 4.424, 6.802], [3.267, 4.134, 6.035], [1.478, 1.552, 7.362], [0.468, 7.055, 3.92], [10.095, 8.22, 1.117], [8.705, 0.939, 7.484], [5.429, 2.212, 0.147], [10.541, 3.917, 5.5], [3.77, 7.194, 4.152], [6.877, 10.347, 1.717], [4.619, 1.751, 3.385], [1.056, 9.297, 6.238], [2.239, 8.783, 9.188], [2.351, 0.698, 0.879], [6.197, 4.537, 2.334]], "O": [[5.581, 6.136, 3.481], [8.445, 0.201, 2.962], [7.981, 4.479, 8.711], [5.215, 5.661, 0.923], [8.392, 3.656, 5.394], [7.524, 8.822, 4.926], [4.699, 0.749, 1.392], [5.748, 10.748, 7.219], [9.945, 3.605, 0.213], [5.282, 3.653, 6.366], [1.19, 7.735, 7.698], [4.664, 3.821, 9.748], [1.375, 5.368, 5.747], [1.035, 8.306, 2.431], [1.973, 0.318, 5.66], [7.236, 1.188, 0.562], [7.069, 2.289, 7.415], [2.563, 1.247, 2.913], [3.343, 2.414, 7.457], [1.066, 8.384, 10.743], [7.995, 5.486, 2.558], [0.033, 6.261, 1.522], [4.051, 6.056, 5.796], [4.957, 8.483, 5.245], [10.242, 2.372, 7.183], [10.141, 4.987, 7.208], [3.197, 10.344, 10.121], [8.842, 2.757, 2.267], [10.351, 8.154, 5.378], [1.545, 2.818, 5.671], [6.792, 6.974, 10.34], [9.283, 7.975, 3.111], [3.877, 8.629, 7.927], [8.611, 9.614, 0.679], [4.587, 3.249, 1.852], [4.829, 1.234, 5.38], [6.395, 2.852, 3.555], [1.457, 10.353, 8.053], [9.413, 7.499, 10.165], [5.756, 5.627, 8.017], [2.347, 5.954, 3.105], [2.684, 2.527, 0.407], [6.418, 8.449, 8.181], [0.326, 10.433, 3.807], [2.102, 8.066, 4.912], [5.13, 1.241, 9.16], [2.747, 5.053, 7.879], [6.848, 3.716, 0.519], [0.369, 0.708, 0.804], [9.161, 1.82, 9.365], [3.778, 7.976, 2.226], [8.427, 10.135, 8.544], [3.558, 3.549, 4.085], [6.998, 6.293, 5.798], [0.737, 5.192, 9.289], [1.174, 2.686, 9.015], [5.842, 0.053, 3.433], [0.786, 3.487, 2.609], [10.225, 2.068, 4.475], [10.169, 5.293, 4.032], [3.548, 7.613, 10.435], [6.036, 9.431, 10.675], [10.11, 10.491, 6.349], [2.471, 5.141, 0.597], [7.875, 0.554, 5.477], [6.601, 8.32, 2.299]], "Ti": [[5.222, 1.878, 7.2], [1.047, 5.885, 7.579], [1.128, 1.166, 4.212]]}}, "structure_relaxed_by_dft": {"cubic_cell_side_angstrom": 10.736, "positions_angstrom": {"Hf": [[5.056, 9.905, 8.915], [7.394, 7.062, 3.813], [6.302, 5.076, 9.856], [2.595, 3.948, 2.268], [5.27, 7.607, 0.849], [9.245, 9.777, 4.554], [2.558, 4.003, 9.617], [7.905, 8.591, 9.676], [2.174, 7.069, 1.187], [9.959, 3.708, 8.914], [9.292, 1.604, 0.592], [6.023, 10.171, 5.299], [9.838, 4.548, 2.044], [8.173, 2.052, 4.028], [5.354, 7.216, 6.927], [7.086, 4.412, 6.784], [3.26, 4.123, 6.013], [1.454, 1.551, 7.333], [0.481, 7.009, 3.913], [10.083, 8.225, 1.134], [8.689, 0.939, 7.46], [5.406, 2.201, 0.149], [10.494, 3.914, 5.47], [3.77, 7.169, 4.125], [6.863, 10.307, 1.72], [4.603, 1.749, 3.385], [1.078, 9.273, 6.198], [2.228, 8.759, 9.15], [2.364, 0.672, 0.88], [6.164, 4.526, 2.327]], "O": [[5.563, 6.122, 3.466], [8.44, 0.195, 2.95], [7.956, 4.445, 8.686], [5.186, 5.637, 0.908], [8.358, 3.646, 5.366], [7.515, 8.791, 4.93], [4.663, 0.732, 1.395], [5.696, 10.706, 7.194], [9.921, 3.583, 0.22], [5.256, 3.642, 6.357], [1.18, 7.727, 7.666], [4.652, 3.799, 9.707], [1.348, 5.388, 5.698], [1.047, 8.288, 2.432], [1.971, 0.341, 5.629], [7.205, 1.185, 0.568], [7.05, 2.275, 7.375], [2.556, 1.298, 2.891], [3.322, 2.403, 7.448], [1.069, 8.363, 10.708], [7.963, 5.477, 2.519], [0.056, 6.253, 1.555], [4.031, 6.031, 5.771], [4.96, 8.447, 5.213], [10.203, 2.382, 7.157], [10.104, 4.975, 7.188], [3.202, 10.311, 10.077], [8.814, 2.748, 2.273], [10.335, 8.135, 5.365], [1.539, 2.832, 5.654], [6.785, 6.947, 10.316], [9.258, 7.962, 3.111], [3.86, 8.579, 7.879], [8.597, 9.609, 0.667], [4.568, 3.23, 1.839], [4.81, 1.235, 5.371], [6.364, 2.854, 3.552], [1.48, 10.334, 8.019], [9.4, 7.458, 10.172], [5.744, 5.61, 7.991], [2.348, 5.928, 3.089], [2.679, 2.504, 0.391], [6.393, 8.412, 8.167], [0.345, 10.397, 3.797], [2.114, 8.054, 4.886], [5.124, 1.224, 9.139], [2.722, 5.042, 7.84], [6.834, 3.699, 0.525], [0.373, 0.691, 0.817], [9.143, 1.8, 9.34], [3.765, 7.953, 2.208], [8.392, 10.088, 8.496], [3.56, 3.56, 4.068], [6.979, 6.266, 5.771], [0.735, 5.18, 9.267], [1.157, 2.67, 8.994], [5.848, 0.075, 3.432], [0.758, 3.492, 2.655], [10.178, 2.046, 4.479], [10.083, 5.293, 4.026], [3.542, 7.588, 10.385], [6.029, 9.399, 10.651], [10.102, 10.482, 6.336], [2.461, 5.11, 0.587], [7.855, 0.544, 5.466], [6.583, 8.3, 2.303]], "Ti": [[5.196, 1.867, 7.194], [1.029, 5.878, 7.548], [1.116, 1.186, 4.187]]}}, "run_times": ["melt and quench on the learned potential PET-MAD-S 1.6 (with VASP's single points, to correct its pressure), 6 runs (99 to 102 atoms): 3,977 to 16,218 s each on 4 vCPUs (AMD EPYC, Intel Xeon).", "r²SCAN+rVV10 relaxation in VASP, 6 runs (99 to 102 atoms): 552 to 2,067 s each on 16 vCPUs (AMD EPYC).", "r²SCAN response to a field in VASP, 4 runs (99 to 102 atoms): 1,567 to 1,998 s each on 16 vCPUs (AMD EPYC, Intel Xeon).", "r²SCAN+rVV10 force constants in VASP, 4 runs (99 to 102 atoms): 711 to 2,991 s each on 16 vCPUs (AMD EPYC).", "r²SCAN+rVV10 elastic constants in VASP, 6 runs (99 to 102 atoms): 1,324 to 2,723 s each on 16 vCPUs (AMD EPYC).", "HSE06 levels in VASP, 4 runs (99 to 102 atoms): 252 to 364 s each on 16 vCPUs (AMD EPYC).", "r²SCAN optical spectrum in VASP, 4 runs (99 to 102 atoms): 450 to 856 s each on 16 vCPUs (AMD EPYC, Intel Xeon)."]}